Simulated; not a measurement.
{"formula": "TiRuAl2", "space_group": "F-43m", "property": "electronic permittivity and Born charges", "method": {"name": "HSE06 perturbation theory, with the ions held, on the structure from r²SCAN", "program": "dft", "known_error": "In our tests of HSE06 on 19 crystals without moments, the electronic permittivity was typically 2% from the measured one, and at worst 35% too low."}, "notes": ["The indices and the reflectance, at normal incidence, hold well below the gap and above the vibrations, and the polarisability is by Clausius and Mossotti's relation.", "Tensors have x along a and y in the plane of a and b, and a Born tensor is that of the atom at its site's listed position, with a row for each direction of the field. An element's sites are numbered in the structure's order.", "The structure's stability wasn't tested in HSE06.", "The remaining notes are on the crystal's structure and ground state.", "In an intermetallic compound, boride, carbide or silicide of a transition metal, the gap in r²SCAN can be too wide as well as too narrow."], "caution": "Some of these results are doubtful; see the notes after them.", "values": {"electronic_permittivity": 23.6, "refractive_index": 4.86, "principal_refractive_indices": [4.863, 4.863, 4.863], "birefringence": 0.0, "reflectance_below_the_gap": 0.434, "electronic_polarisability_Å3_per_formula_unit": 12.1, "electronic_permittivity_tensor": [[23.6, 0, 0], [0, 23.6, 0], [0, 0, 23.6]], "born_charges_e": [{"site": "Ti", "mean": 2.9}, {"site": "Ru", "mean": -8.08}, {"site": "Al1", "mean": 2.04}, {"site": "Al2", "mean": 3.14}]}, "structure": {"cell": {"a": 6.117}, "sites": [["Ti", "4a", 0, 0, 0], ["Ru", "4c", 0.25, 0.25, 0.25], ["Al", "4b", 0.5, 0.5, 0.5], ["Al", "4d", 0.75, 0.75, 0.75]], "relaxed_in": "r²SCAN", "starting_structure": "a calculated one from the Open Quantum Materials Database"}, "ground_state": {"method": "r²SCAN", "program": "dft", "energy_above_hull_meV_per_atom": 67, "magnetic_order": "none"}, "notes_on_the_results": {"notes": ["Where the gap without exact exchange is narrow or closed, as it is here, HSE06's electronic permittivity can be far off."]}, "run_times": {"this_property": ["HSE06 single point (4 atoms, 5×5×5 k-mesh): 5 s on 16 vCPUs (AMD EPYC).", "HSE06 DFPT permittivity and Born charges with their ground state (4 atoms, 5×5×5 k-mesh, 6×6×6 k-mesh for the field's response in a reduced basis, 10×10×10 k-mesh for the sum of the electric susceptibility, 3×3×3 k-mesh for the exact exchange in that response): 49 s on 16 vCPUs (Intel Xeon).", "Together these used 14 vCPU-minutes."]}}